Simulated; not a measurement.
{"step": "N–H → bare N + H on a nearby anion", "site": "a dangling bond on N, backed by two Si", "place": "4.8 Å into the amorphous Si₃N₄ from interface 2, the N face, (000-1), of Al₀.₂₅Ga₀.₇₅N under Si₃N₄", "stack": "Si₃N₄ on the polar faces of Al₀.₂₅Ga₀.₇₅N", "series": ["the step X–H → bare X + H on a nearby anion (X is the site's own atom), at the dangling bonds in a stack of Si₃N₄ on the polar faces of Al₀.₂₅Ga₀.₇₅N"], "model": "The clean cell has 292 atoms and is 11.5 × 11.5 Å in the plane. It repeats 12 Å of Al₀.₂₅Ga₀.₇₅N and 11 Å of amorphous Si₃N₄, with no vacuum. In the plane the Al₀.₂₅Ga₀.₇₅N has r²SCAN's lattice constant of GaN (a = 3.184 Å). About a quarter of each plane's cations are Al, at random, but its band edges are an ordered alloy's. The film is one small network of about 3.0 g/cm³, which stands in for the glass. 10% of its atoms are H, which its band edges and permittivity leave out. Interface 1 has ten Ga–N and three Al–N bonds to the film. Interface 2 has seven N–Si bonds to the film, with three threefold N atoms left unbonded to it. Both faces' bonding was chosen by counting electrons, to fill every bond and to offset the crystal's polarisation. In r²SCAN the highest filled level, which lies mostly on N in the film, is 0.5 eV over the channel's valence edge. The cell has one twofold N atom, five fourfold N atoms and one fivefold Si atom. The cell has the bonds of a model of Si₃N₄ on the polar faces of GaN. That is one of 48 networks that were annealed by switching bonds under a model of springs, with 21 H atoms on chosen sorts of site. The learned potential PET-MAD relaxed the lowest, and r²SCAN chose among eight for a low energy, a clean gap, a small field in the channel and a usual density. The cell was aged until 47 anneals and pushes with PET-MAD proposed nothing that r²SCAN put 0.01 eV lower. r²SCAN then relaxed its atoms and its period. A real interface has many local structures, and this is only one.", "method": "Plane-wave PAW DFT in our DFT code, with waves that fade out about a cutoff of 510 eV and end at 561, the one k-point (¼, ¼, ¼) and 0.01 eV of Gaussian smearing. A model of springs sketched routes for this step, with its possible partners and the sides from which they meet. A learned potential followed those, and proposed 4 routes. The meta-GGA r²SCAN took a single point at each one's top, and relaxed the ends of the lowest 2, with all atoms free in a fixed lattice. It ran a climbing-image nudged elastic band of five inner images on 1 of them. The screened hybrid HSE06 then relaxed that route's ends and band again. The values in the double range-separated hybrid HISS are single points on HSE06's structures. The values in the GGA RPBE are single points on r²SCAN's structures. The periodic images of each stage's fitted dipole are removed by this study's own model of layered dielectrics. Every functional's start, top and end were solved with a search for lower electronic states. This is one step at one site of one model, and another mechanism can be lower. The energies have no vibrations, tunnelling or temperature.", "known_errors": "Against 10 measured activation energies of H₂'s reaction with dangling bonds and of the H's loss, with zero-point terms, HSE06 was 0.35 eV off on average (16% of their size). That missed our marks, but beat predicting no change between like cases. The others' mean misses were: HISS 0.36 eV (17%), r²SCAN 0.39 eV (18%). At the Si and Ge of a channel, its barriers counted from H₂ in the gas were on average 0.33 eV too low (21%), and its energies to free an H atom 0.48 eV too high (18%). Some of the measured barriers count from H₂ dissolved in the oxide, which could move that first error by 0.1 eV (6%) either way. Those are all in Si, SiGe, SiC or SiO₂, and no other material's, passivant's or step's energy was checked. In 162 cases drawn at random, a wider search from another seed found a top over 0.1 eV lower in r²SCAN for 11, by up to 1.05 eV (65% of its barrier). In 124 cases, VASP's r²SCAN barrier on the same structures differed by 0.01 eV on average (0.9%).", "conventions": "The reaction energy is the end's less the start's. Each is this route's own local minimum, with the reactants or the products side by side, and their lowest form can lie well under it. Atoms keep their numbers in the clean stack, but for added ones and the site's own H, which follow those, and z runs across the layers. Each near atom is given in one periodic image, so a bond may cross the cell's edge. An IAO charge is an atom's charge in our DFT code's intrinsic atomic orbitals.", "bonds_in_HSE06": {"broken": ["N179–H293"], "formed": ["N257–H293"]}, "barrier_eV": {"HSE06": 0.19, "HISS": 0.28, "r²SCAN": 0.15, "RPBE": 0.09}, "reverse_barrier_eV": {"HSE06": 0.38, "HISS": 0.49, "r²SCAN": 0.34, "RPBE": 0.25}, "reaction_energy_eV": {"HSE06": -0.2, "HISS": -0.21, "r²SCAN": -0.19, "RPBE": -0.16}, "eV over the neutral passivated site alone": {"start": {"HSE06": 0.26, "HISS": 0.23, "r²SCAN": 0.26, "RPBE": 0.36}, "top": {"HSE06": 0.45, "HISS": 0.51, "r²SCAN": 0.41, "RPBE": 0.45}, "end": {"HSE06": 0.07, "HISS": 0.02, "r²SCAN": 0.07, "RPBE": 0.2}}, "agreement_of_the_functionals": {"spread_of_the_barrier": "0.19 eV, or 100% of HSE06's barrier", "all_give_the_reaction_energy_one_sign": true}, "paths": {"HSE06": {"distance_along_it_angstrom": [0.0, 0.27, 0.56, 0.74, 0.94, 1.17, 1.34], "uncorrected_energy_eV": [0.0, 0.05, 0.19, 0.06, -0.11, -0.18, -0.2], "lengths_angstrom": {"N179–H293": [1.03, 1.07, 1.26, 1.46, 1.67, 1.82, 1.88], "N257–H293": [1.82, 1.64, 1.34, 1.16, 1.06, 1.03, 1.03]}}, "r²SCAN": {"distance_along_it_angstrom": [0.0, 0.29, 0.54, 0.73, 0.94, 1.14, 1.31], "uncorrected_energy_eV": [0.0, 0.05, 0.15, 0.04, -0.13, -0.18, -0.19], "lengths_angstrom": {"N179–H293": [1.04, 1.08, 1.26, 1.47, 1.68, 1.8, 1.87], "N257–H293": [1.81, 1.61, 1.34, 1.16, 1.06, 1.03, 1.03]}}}, "hydrogen's_vibrations_in_r²SCAN": {"moving_atoms_with_all_others_held": ["H293"], "harmonic_modes_per_cm": {"start": [571, 1043, 2979], "top": ["1118i", 1063, 1516], "end": [649, 1152, 3075]}, "zero_point_energy_to_add_eV": {"barrier": {"H": -0.125, "D": -0.088}, "reverse_barrier": {"H": -0.142, "D": -0.101}, "reaction_energy": {"H": 0.018, "D": 0.012}}}, "rates": {"about": "Estimates as (kT/h) exp(−barrier/kT), with any zero-point term above, and with no entropy or tunnelling. They are for atoms that already lie as at that end, so the supply of a reactant isn't in them. A barrier under 0.15 eV has none, nor has a path with no top between its ends, or an end that is held or that lies over a dip. The isotope ratio is from the harmonic partition functions of the modes above. An error of 0.1 eV is a factor of 18 at 125 °C, and of 6 at 400 °C.", "forward at 125 °C": {"log10_per_second": {"HISS": 11.0}, "rate_over_that_with_D_for_every_moving_H": 3.3}, "forward at 400 °C": {"log10_per_second": {"HISS": 12.0}, "rate_over_that_with_D_for_every_moving_H": 2.2}, "reverse at 125 °C": {"log10_per_second": {"HSE06": 9.9, "HISS": 8.5, "r²SCAN": 10.4}, "spread_in_decades": 1.9, "rate_over_that_with_D_for_every_moving_H": 3.7}, "reverse at 400 °C": {"log10_per_second": {"HSE06": 11.4, "HISS": 10.5, "r²SCAN": 11.7}, "spread_in_decades": 1.2, "rate_over_that_with_D_for_every_moving_H": 2.3}}, "electrons_in_HSE06": {"gap of Al₀.₂₅Ga₀.₇₅N, eV": 3.72, "start": {"iao_charges": {"H293": 0.33, "N179": -1.04, "N257": -1.18}, "localised orbitals over the valence edge of Al₀.₂₅Ga₀.₇₅N": [{"eV": 0.47, "spin": "both", "filling": 1.0, "largest_shares": {"N257": 0.3}}]}, "top": {"iao_charges": {"H293": 0.31, "N179": -1.09, "N257": -1.11}, "localised orbitals over the valence edge of Al₀.₂₅Ga₀.₇₅N": [{"eV": 0.2, "spin": "both", "filling": 1.0, "largest_shares": {"N257": 0.17, "N179": 0.08, "N291": 0.04, "N251": 0.04}}]}, "end": {"iao_charges": {"H293": 0.33, "N179": -1.16, "N257": -1.04}}}, "ends_in_HSE06": {"start": [{"atom": "H293", "bonds_angstrom": {"N179": 1.034}}, {"atom": "N179", "bonds_angstrom": {"H293": 1.034, "Si210": 1.707, "Si226": 1.716}, "bond_angles_degrees": [105.0, 124.2, 129.0]}, {"atom": "N257", "bonds_angstrom": {"Si189": 1.627, "Si165": 1.653}, "bond_angles_degrees": [105.2]}], "end": [{"atom": "H293", "bonds_angstrom": {"N257": 1.026}}, {"atom": "N179", "bonds_angstrom": {"Si210": 1.646, "Si226": 1.659}, "bond_angles_degrees": [122.8]}, {"atom": "N257", "bonds_angstrom": {"H293": 1.026, "Si189": 1.657, "Si165": 1.685}, "bond_angles_degrees": [109.6, 116.2, 129.3]}]}, "near_atoms_in_HSE06_angstrom": {"start": {"H293": [0.09, -0.45, -0.1], "N179": [1.02, -0.89, -0.11], "N257": [-0.73, 1.15, 0.22], "Si210": [2.13, 0.41, -0.11], "Si189": [-1.92, 0.89, 1.29], "Si226": [1.45, -2.52, 0.22], "Si165": [-1.0, 2.67, -0.37], "N279": [2.16, 1.8, 0.88], "N235": [-2.68, -0.69, 1.23], "N264": [2.47, 1.01, -1.66], "H170": [0.22, 1.87, -2.73], "N287": [0.48, 3.14, -1.13], "H178": [-2.47, -1.11, -2.07], "N248": [-1.63, 1.13, 3.04], "N251": [2.05, -2.3, 1.99], "Si233": [1.64, 3.25, 0.12], "H166": [-2.1, 2.9, -1.34], "N258": [3.7, -0.14, 0.69], "N277": [2.43, -2.91, -1.18], "N282": [0.5, -4.0, 0.3], "N252": [-1.42, 3.67, 1.05], "N273": [-3.61, 1.75, 1.06]}, "top, those over 0.1 Å from the start": {"H293": [0.0, 0.0, 0.0], "N179": [0.96, -0.81, -0.1], "Si226": [1.39, -2.44, 0.19]}, "end, those over 0.1 Å from the start": {"H293": [-0.37, 0.39, -0.2], "N257": [-0.81, 1.22, 0.22], "Si165": [-1.01, 2.76, -0.43]}}, "run_times": ["r²SCAN relaxation in our DFT code (292 atoms): 58 s on 16 vCPUs (AMD EPYC).", "r²SCAN single point with a search for lower states in our DFT code, 4 runs (292 atoms): 137 to 290 s each on 16 vCPUs (AMD EPYC, Intel Xeon).", "sketches of the reaction's routes from a model of springs: 5 s on 2 vCPUs (AMD EPYC).", "searches for saddles and their ends with a learned potential, and not DFT (292 atoms): 22 s on one shared H100.", "r²SCAN single point in our DFT code, 4 runs (292 atoms): 56 to 83 s each on 16 vCPUs (AMD EPYC, AMD EPYC 9755, Intel Xeon).", "r²SCAN relaxation of a reaction's end in our DFT code, 4 runs (292 atoms): 122 to 201 s each on 16 vCPUs (AMD EPYC 9755, Intel Xeon).", "r²SCAN elastic band in our DFT code (292 atoms): 662 s on 16 vCPUs (Intel Xeon).", "HSE06 relaxation in our DFT code (292 atoms): 342 s on 16 vCPUs (AMD EPYC).", "HSE06 single point with a search for lower states in our DFT code (292 atoms): 37 s on one H200.", "HSE06 relaxation of a reaction's end in our DFT code, 2 runs (292 atoms): 243 to 647 s each on 16 vCPUs (AMD EPYC, Intel Xeon).", "HSE06 elastic band in our DFT code (292 atoms): 2,676 s on 32 vCPUs (AMD EPYC 9755).", "HSE06 single point with a search for lower states in our DFT code, 3 runs (292 atoms): 698 to 823 s each on 32 vCPUs (AMD EPYC).", "HISS single point with a search for lower states in our DFT code, 3 runs (292 atoms): 566 to 1,548 s each on 32 vCPUs (AMD EPYC, Intel Xeon).", "HISS single point with a search for lower states in our DFT code (292 atoms): 59 s on one H200.", "RPBE single point with a search for lower states in our DFT code, 4 runs (292 atoms): 109 to 297 s each on 16 vCPUs (AMD EPYC, AMD EPYC 9755, Intel Xeon).", "r²SCAN displacements of hydrogen in our DFT code, 3 runs (292 atoms): 302 to 541 s each on 16 vCPUs (Intel Xeon)."]}